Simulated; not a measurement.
{"formula": "Ca2(Se2O5)(SeO3)", "space_group": "P-1", "property": "point defect", "of": {"defect": "Ca vacancy", "site": ["Ca", "2i", 0.258, 0.5442, 0.6525]}, "method": {"name": "r²SCAN supercell at one k-point, searched from several starting structures in PBEsol, corrected for its size, and set against HSE06's band edges", "program": "VASP 6.6.1, with our DFT code for the band edges and the permittivity, and pydefect 0.10.1 for the correction", "known_error": "This sort of defect wasn't checked systematically, but donors' levels deeper than 0.1 eV were 0.4 eV from measured ones on average, and anion vacancies' 0.6 eV, and localised holes were up to 0.8 eV too deep; formation energies were 0.5 eV off for Schottky and Frenkel pairs, nearly all in halides, and a like calculation of neutral oxygen vacancies was 0.8 eV off."}, "notes": ["The remaining notes are on the crystal's structure and ground state.", "The gap in r²SCAN is typically 20 to 30% too narrow, by our tests."], "caution": "Some of these results are doubtful; see the notes after them.", "values": {"host_band_gap_eV": 4.92, "stable_charges": [2, 0, -1, -2], "further_charges_may_be_stable": true, "transition_levels": [{"charges": "+2/0", "above_valence_band_eV": 0.34, "below_conduction_band_eV": 4.58}, {"charges": "0/-1", "above_valence_band_eV": null, "below_conduction_band_eV": null}, {"charges": "-1/-2", "above_valence_band_eV": 2.0, "below_conduction_band_eV": 2.92, "kind": "hole localised at the defect"}], "formation_energy_with_fermi_level_at_valence_band_top_eV": {"+2": 2.35, "0": 3.04, "-1": 4.33, "-2": 6.33}, "formation_energy_with_fermi_level_in_mid_gap_eV": 1.41, "growth_for_these_energies": {"favours_the_defect": "most", "chemical_potentials_from_elements_at_0_K_eV": {"Ca": -6.95}, "in_equilibrium_with": ["O₂ gas at 1000 K and 1 bar", "solid CaSe₂O₅ from the Materials Project"]}, "opposite_growth": {"chemical_potentials_from_elements_at_0_K_eV": {"Ca": -6.46}, "in_equilibrium_with": ["elemental Se", "solid CaSeO₃ from the Materials Project"], "adds_to_formation_energy_eV": 0.49}, "unpaired_electrons": {"+2": 0, "0": 0, "-1": 1, "-2": 0}}, "structure": {"cell": {"a": 5.521, "b": 8.255, "c": 8.725, "alpha": 92.8, "beta": 95.91, "gamma": 97.33}, "sites": [["Ca", "2i", 0.2079, 0.3392, 0.0381], ["Ca", "2i", 0.258, 0.5442, 0.6525], ["Se", "2i", 0.225, 0.1774, 0.4207], ["Se", "2i", 0.2734, 0.9435, 0.8177], ["Se", "2i", 0.3242, 0.6899, 0.2396], ["O", "2i", 0.0054, 0.0222, 0.3112], ["O", "2i", 0.0484, 0.3147, 0.4782], ["O", "2i", 0.0484, 0.5733, 0.1788], ["O", "2i", 0.1819, 0.7547, 0.8702], ["O", "2i", 0.2486, 0.0731, 0.9628], ["O", "2i", 0.3674, 0.2668, 0.2798], ["O", "2i", 0.4114, 0.6267, 0.4159], ["O", "2i", 0.4903, 0.4178, 0.86]], "relaxed_in": "r²SCAN", "starting_structure": "a calculated one from the Materials Project"}, "ground_state": {"method": "r²SCAN", "program": "our DFT code", "energy_above_hull_meV_per_atom": 0, "magnetic_order": "none"}, "notes_on_the_results": {"notes": ["Charges from +2 to −2 were calculated, in a supercell of 78 atoms whose images lie 10.5 Å apart. There, at one mean-value k-point, away from Γ, VASP relaxed 57 defect structures with PBEsol, and then, with r²SCAN, the best at each charge that the defect held. A relaxation stops, often at its first step in the second functional, once it is predicted to gain under 4 meV more in the first or 8 meV in the second, and that gain is counted. One that runs out of steps may have up to 50 meV left. The size correction (after Kumagai and Oba) uses a static permittivity of 6.0 to 11.7 by axis. Of two sites it is on the one that is lowest at a charge of −2, by 0.11 eV in PBEsol. Its other charges were started only there, and on another site its levels may differ.", "Aligned by the mean electrostatic potential, HSE06's valence-band top lies 0.60 eV below r²SCAN's, and its conduction-band bottom 0.40 eV above r²SCAN's, whose gap is 3.93 eV with the supercell's settings. Unless it is said below, a deep level stays put while those edges move, so its depth changes by that edge's shift.", "The level (+2/0) is where those two charges cross, but the charge +1 may be stable between them, since its electron might trap itself in so polar a crystal, and no distortion that would trap it was calculated. The charge of 0 may not be stable at all, since the state at a charge of +1 may lie lower. The level (0/−1) isn't settled, since if the localised hole comes out too deep, it comes out too near the valence band. The crossing (0/−2) doesn't depend on that, and lies 1.64 eV above the valence-band top. At the level (−1/−2) the hole is localised on and around one O (one with 1 Ca and 1 Se neighbours). Its energy is taken from the orbital that it empties, in the distorted cell with that orbital filled, since r²SCAN would spread it out, and moves with the valence-band top from r²SCAN to HSE06. In our tests holes that spread this far over their neighbours came out 0.2 to 0.3 eV too deep in a cell of the usual size.", "At a charge of −2, its 8 nearest O (at first 2.40 to 2.61 Å away) move by 0.2 to 0.4 Å outwards. At a charge of 0, one O atom nearby moves 1.9 Å, and then has 1 Se at 1.61 Å. At a charge of +2, one O atom nearby moves 2.3 Å, and then has 1 Se at 1.62 Å, while one other O atom moves 1.6 Å, and two O have formed a bond of 1.46 Å. At a charge of −1 the defect has the localised hole. 28% of its orbital is on one O, with 27% on one Se and 38% in all on two more O nearby. The first O's bond to Se, of 1.68 Å, shortens by 0.04 Å, and its bond to Ca, of 2.36 Å, lengthens by 0.11 Å.", "The following capture's numbers are only for information, and aren't settled, since the carrier is loosely trapped, and in GaN such a one's emission came out 0.8 eV too low. At a charge of −1 the defect can capture an electron from the conduction-band bottom, which frees 2.92 eV. The atoms then move, by 4.1 amu^½ Å in mass-weighted distance, and give 1.10 eV to phonons, so the emission peaks at 1.82 eV. Of that relaxation, 0.35 eV is the correction for the cell's size, mostly for the ions' polarisation beyond it. The motion and its forces are only those within the cell. By the forces that set off that motion, the phonons' mean energy is 66 meV, and so the Huang–Rhys factor is 17. That makes the band 0.63 eV wide at half its height in the cold, and 0.68 eV at 300 K. The two states' parabolas cross 0.76 eV up, which is the classical barrier to capture without light. Any error in HSE06's gap passes into these energies.", "At a charge of +2 at least one starting structure didn't settle, or rearranged the whole cell, and is left out. At a charge of 0 or above, the vacancy's holes can bond the anions around it in many ways. So further starting structures brought those anions together, or moved one towards the empty site. The most promising new structures, if any, were also relaxed in r²SCAN, and count where it finds them clearly lower. A still lower one isn't ruled out.", "These further numbers aren't settled. A state at a charge of +1 isn't counted, since this method can't put a further, loosely held hole on the same footing as the trapped first one. If it is counted, then by r²SCAN's own states, at +2, +1, 0, −1 and −2, without the trapped one, the metastable (+2/+1) lies 0.58 eV above the valence-band top. A carrier in a wide orbital is counted from its band edge there, and moves with it from r²SCAN to HSE06. The energy of so spread a hole depends on the cell. At its one k-point, the perfect crystal's highest filled level lies 0.05 eV below the valence-band top.", "By this method a hole also traps itself in the perfect crystal, by 0.82 eV, so no more than the rest of its depth binds it to the defect.", "These numbers aren't settled, and are only for information. Counted from the valence-band top, the runs put the level (0/−1) at 1.28 eV.", "O₂ is taken as no richer than at 1000 K and 1 bar, and all else is at 0 K. With the Fermi level less than 1.76 eV below the conduction-band bottom its energy is below zero, so it would form until it had pushed the Fermi level back.", "The level (+2/0) lies inside r²SCAN's own valence band, and would leave the gap if it moved with that edge to HSE06's. By this method, the last hole at a charge of +2 is bound hardly more deeply, if at all, than one that traps itself in the perfect crystal, which gains 0.82 eV with its self-interaction avoided. So it may belong or pass to the host, and that charge may not be stable. Only the nearest neighbours are listed, so longer bonds may be left out. HSE06 often makes so wide a gap too narrow, by a few tenths of an eV or, in the widest, by over 2 eV, so levels may lie further from one edge or both than is given, and one just inside the true gap may be missed. The edges' error also passes into the formation energies of charged states, and of those with a shallow or localised carrier."]}, "run_times": {"this_property": ["Our DFT code, r²SCAN single point (26 atoms, 24 k-points): 18 s on 4 vCPUs (AMD EPYC).", "Our DFT code, HSE06 single point with band energies (26 atoms, 18 k-points, bands at 2 k-points): 3.3 min on 16 vCPUs (AMD EPYC).", "Our DFT code, r²SCAN single point with band energies (26 atoms, 64 k-points, bands at 4 k-points): 13 s on 16 vCPUs (AMD EPYC).", "Our DFT code, r²SCAN DFPT Γ-point phonons, permittivity and Born charges with their ground state (26 atoms, 24 k-points, further k-points of its own for the field's response): 90 s on 16 vCPUs (AMD EPYC).", "pydefect, finite-size charge corrections, 44 runs: 2 to 5 s each on 4 vCPUs, summing to 1.8 min.", "Its runs, timed or not, include those on the perfect crystal, and any on an element, but not those behind its hull of competing phases."]}}